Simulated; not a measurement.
{"formula": "Sc3RhC4", "space_group": "Immm", "property": "relaxed structure and formation energy", "method": {"name": "r²SCAN", "program": "dft", "known_error": "On alloys and other crystals with few anions or none in our tests, it missed measured formation enthalpies by 0.05 eV per atom and volumes by 1.5% on average. Its competing phases and elements may have used one too. Put on one zero, their energies agreed within 0.13 meV per atom in nine of ten, but about one magnetic run in fifty ended in another state."}, "notes": ["A learned potential took the relaxation's first steps, and DFT finished it. No distortion of lower symmetry was looked for, except any that an order of spins or orbitals brings, so the crystal may be unstable against one.", "The hull is built from a list of measured and predicted phases of these elements, in the same method. Most of those were relaxed by a learned potential and then loosely by DFT, which in a few left the potential's cell as it was.", "In our tests the cohesive energies of 22 transition metals missed by 0.4 eV per atom on average, and a compound carries its elements' errors in proportion.", "The states at the Fermi level are averaged over about 0.1 eV.", "A label such as Sc1 counts that element's sites, in the structure's order.", "The formation energy is relative to hcp Sc (ferromagnetic in r²SCAN, unlike the real metal; the moments lower that metal by about 40 meV per Sc atom), fcc Rh and graphite."], "structure": {"cell": {"a": 3.396, "b": 4.471, "c": 12.209}, "sites": [["Sc", "2a", 0, 0, 0], ["Sc", "4j", 0.5, 0, 0.3109], ["Rh", "2c", 0.5, 0.5, 0], ["C", "8l", 0, 0.3393, 0.3713]], "relaxed_in": "r²SCAN", "before_relaxation": {"source": "a calculated one from the Materials Project", "space_group": "Immm", "cell": {"a": 3.407, "b": 4.472, "c": 12.234}, "sites": [["Sc", "2a", 0, 0, 0], ["Sc", "4j", 0.5, 0, 0.311], ["Rh", "2c", 0.5, 0.5, 0], ["C", "8l", 0, 0.3391, 0.3715]]}}, "values": {"formation_energy_eV_per_atom": -0.615, "energy_above_hull_meV_per_atom": 0, "cohesive_energy_eV_per_atom": 6.61, "band_gap_eV": 0.0, "states_at_fermi_level_per_eV_per_atom": 0.31, "unenhanced_sommerfeld_coefficient_mJ_per_K2_per_mol_of_atoms": 0.72, "density_g_per_cm3": 5.12, "volume_Å3_per_atom": 11.59, "magnetic_order": "none", "dimensions_of_bonding": 3, "is_polar": false, "nearest_neighbours_Å": {"C–C": 1.44, "Rh–C": 2.18, "Sc–C": 2.34}, "neighbours": {"Sc1": "8 C at 2.42 Å, 4 Rh at 2.81 Å and 6 Sc (4 at 3.21 and 2 at 3.40 Å)", "Sc2": "6 C (2 at 2.34 and 4 at 2.39 Å), 2 Rh at 2.87 Å and 8 Sc (4 at 3.18, 2 at 3.21 and 2 at 3.40 Å)", "Rh": "4 C at 2.18 Å and 8 Sc (4 at 2.81 and 4 at 2.87 Å)", "C": "1 C at 1.44 Å, 1 Rh at 2.18 Å and 5 Sc (1 at 2.34, 2 at 2.39 and 2 at 2.42 Å)"}, "shortest_distances_of_other_pairs_Å": {"Rh–Rh": 3.4}, "lowest_mixture_of_other_formulas": [{"formula": "Sc3C4", "space_group": "P4/mnc", "share_of_atoms": 0.583, "formation_energy_eV_per_atom": -0.554, "structure_is_from": "the Materials Project"}, {"formula": "ScRh", "space_group": "Pm-3m", "share_of_atoms": 0.25, "formation_energy_eV_per_atom": -1.075, "structure_is_from": "the Materials Project"}, {"formula": "C", "share_of_atoms": 0.167}], "energy_above_that_mixture_meV_per_atom": -23}, "measured": ["Measured at an unlisted temperature, in space group C2/m: a = 5.602 Å, b = 12.258 Å, c = 5.602 Å and β = 106.08° (Vogt et al., Solid State Sciences 7, 1003, 2005; COD 1536110). The relaxed volume is 0.3% larger. The relaxed crystal is more symmetric than the measured one: its cell's shape differs by strains of up to 0.7%, and its atoms are displaced by up to 0.11 Å. The measured crystal has twice as many atoms in its primitive cell.", "Measured on Sc3RhC4 (C2/m): volume 11.55 Å³/atom (diffraction)."], "notes_on_the_results": {"notes": ["Through its 8 C, Sc1 shares faces with 2 Sc, edges with 8 Sc and 4 Rh, and corners with 8 Sc. Through its 6 C, Sc2 shares edges with 10 Sc and 2 Rh, and corners with 4 Sc (Sc–C–Sc 152°) and 2 Rh. Through its 4 C, Rh shares edges with 8 Sc, and corners with 4 Sc.", "Another structure of this formula, a measured one (COD 1536110) in space group C2/m, lies 5 meV per atom below the crystal, which counts as a tie, and has nearly the same volume.", "The relaxed crystal is itself among the listed phases, one from the Materials Project, and the Materials Project or the COD lists a sample in its space group.", "No lower state came from starting with parallel or opposed spins."]}, "run_times": {"relaxation_and_ground_state": ["The learned potential PET-MAD, first guess at the structure, which DFT may not use (8 atoms): 9 s on 4 vCPUs (Intel Xeon).", "r²SCAN single point, 8 runs (8 atoms): from 7 s (135 k-points, spin-polarised) to 15 s (384 k-points, spin-polarised, light settings) on 4 vCPUs (AMD EPYC), summing to 80 s.", "r²SCAN single point, 4 runs (16 atoms, spin-polarised, light settings): from 10 s (240 k-points) to 12 s (196 k-points) on 16 vCPUs (AMD EPYC), summing to 45 s.", "r²SCAN relaxation, 2 runs (8 atoms, 5 steps): 8 s (405 k-points) and 11 s (960 k-points) on 16 vCPUs (AMD EPYC).", "r²SCAN single point with band energies (8 atoms, 480 k-points, bands at 408 k-points): 8 s on 16 vCPUs (AMD EPYC).", "Together these used 25 vCPU-minutes."]}}